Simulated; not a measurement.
{"formula": "Sc2HCl3", "space_group": "C2/m", "property": "relaxed structure and formation energy", "method": {"name": "r²SCAN+rVV10", "program": "dft", "known_error": "On molecular and organic crystals with hydrogen in our tests, none with a Hubbard U, it put 14 formation energies 0.1 eV per atom below their measured enthalpies, and made volumes 5% too small, on average. Its competing phases and elements may have used any of our builds. Put on one zero, their energies agreed within 0.13 meV per atom in nine of ten, but about one magnetic run in fifty ended in another state."}, "notes": ["The hull is built from a list of measured and predicted phases of these elements, in the same method. Most of those were relaxed by a learned potential and then loosely by DFT, which in a few left the potential's cell as it was.", "In our tests the cohesive energies of 22 transition metals missed by 0.4 eV per atom on average, and a compound carries its elements' errors in proportion.", "The states at the Fermi level are averaged over about 0.1 eV.", "A label such as Sc1 counts that element's sites, in the structure's order.", "The formation energy is relative to hcp Sc (ferromagnetic in r²SCAN+rVV10, unlike the real metal; the moments lower that metal by about 40 meV per Sc atom), H₂ molecules and Cl₂ molecules.", "Our list of phases has no other structure of this formula, so none was compared.", "Without a U, r²SCAN+rVV10 can turn an insulating oxide or halide with moments into a metal.", "r²SCAN+rVV10 can give a metal moments that are too large, or that the real one lacks, and can choose the wrong order."], "caution": "Some of these results are doubtful; see the notes after them.", "values": {"formation_energy_eV_per_atom": -1.87, "energy_above_hull_meV_per_atom": 82, "cohesive_energy_eV_per_atom": 4.32, "band_gap_eV": 0.0, "states_at_fermi_level_per_eV_per_atom": 0.27, "unenhanced_sommerfeld_coefficient_mJ_per_K2_per_mol_of_atoms": 0.63, "density_g_per_cm3": 2.71, "volume_Å3_per_atom": 20.11, "magnetic_order": "ferromagnetic", "kind_of_order_is_decided_in_this_method": false, "net_moment_μB_per_formula_unit": 1.0, "dimensions_of_bonding": 1, "is_polar": false, "nearest_neighbours_Å": {"Sc–H": 2.02, "Sc–Cl": 2.49}, "neighbours": {"Sc1": "2 H at 2.02 and 2.03 Å (89° apart), 4 Cl (2 at 2.60 and 2 at 2.62 Å) and 7 Sc (1 at 2.89, 4 at 3.39 and 2 at 3.48 Å) [ScH₂Cl₄ trigonal prism]", "Sc2": "2 H at 2.06 Å (116° apart) and 4 Cl (2 at 2.49, 1 at 2.53 and 1 at 2.55 Å)", "H": "4 Sc (1 at 2.02, 1 at 2.03 and 2 at 2.06 Å)", "Cl1": "2 Sc at 2.49 Å (89° apart)", "Cl2": "3 Sc (1 at 2.55 and 2 at 2.62 Å)", "Cl3": "3 Sc (1 at 2.53 and 2 at 2.60 Å)"}, "lowest_mixture_of_other_formulas": [{"formula": "ScCl2", "space_group": "R3m", "share_of_atoms": 0.5, "formation_energy_eV_per_atom": -2.289, "structure_is_from": "Alexandria"}, {"formula": "ScHCl", "space_group": "R-3m", "share_of_atoms": 0.5, "formation_energy_eV_per_atom": -1.614, "structure_is_from": "the Materials Project"}], "energy_above_that_mixture_meV_per_atom": 82}, "structure": {"cell": {"a": 15.58, "b": 3.485, "c": 9.441, "beta": 109.66}, "sites": [["Sc", "4i", 0.0838, 0, 0.4659], ["Sc", "4i", 0.4097, 0, 0.223], ["H", "4i", 0.0515, 0, 0.656], ["Cl", "4i", 0.1435, 0, 0.9765], ["Cl", "4i", 0.2992, 0, 0.37], ["Cl", "4i", 0.4221, 0, 0.7417]], "relaxed_in": "r²SCAN+rVV10", "before_relaxation": {"source": "a calculated one from the Alexandria database", "space_group": "C2/m", "cell": {"a": 16.942, "b": 3.501, "c": 9.799, "beta": 110.25}, "sites": [["Sc", "4i", 0.0815, 0, 0.4681], ["Sc", "4i", 0.4181, 0, 0.2357], ["H", "4i", 0.0447, 0, 0.6441], ["Cl", "4i", 0.1375, 0, 0.9566], ["Cl", "4i", 0.3126, 0, 0.3715], ["Cl", "4i", 0.4253, 0, 0.7317]]}}, "notes_on_the_results": {"notes": ["DFT reaches this structure both by itself and after a learned potential has taken the relaxation's first steps. No distortion of lower symmetry was looked for, except any that an order of spins or orbitals brings, so the crystal may be unstable against one.", "Through its 2 H and 4 Cl, Sc1 shares edges with 7 Sc. Through its 2 H and 4 Cl, Sc2 shares edges with 6 Sc.", "The strongest bonds, judged by their lengths, form chains, and the shortest contact between those is Cl–Cl at 3.60 Å.", "The magnetic order is undecided, since the lowest states are too close to rank with confidence.", "It has no gap, as the valence and conduction bands overlap, by at least 0.41 eV."]}, "run_times": {"relaxation_and_ground_state": ["The learned potential PET-MAD, first guess at the structure, which DFT may not use (12 atoms): 11 s on 4 vCPUs (Intel Xeon).", "r²SCAN+rVV10 single point, 3 runs (12 atoms): from 14 s (81 k-points, light settings) to 30 s (60 k-points, spin-polarised) on 4 vCPUs (Intel Xeon), summing to 68 s.", "r²SCAN+rVV10 single point, 35 runs (spin-polarised, light settings): from 6 s (12 atoms, 81 k-points) to 55 s (24 atoms, 45 k-points) on 16 vCPUs, summing to 8.8 min.", "r²SCAN+rVV10 relaxation, 5 runs (spin-polarised): from 11 s (12 atoms, 60 k-points, 2 steps) to 59 s (12 atoms, 180 k-points, 9 steps) on 16 vCPUs (Intel Xeon), summing to 2.8 min.", "r²SCAN+rVV10 single point with band energies, 4 runs (12 atoms, 432 k-points, spin-polarised): from 17 s (bands at 10 k-points) to 70 s (bands at 47 k-points) on 16 vCPUs (Intel Xeon), summing to 2.5 min.", "Together these used 3.8 vCPU-hours."]}}